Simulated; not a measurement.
{"formula": "K2Cu2PaSe4", "space_group": "C2/m", "property": "magnetic ordering temperature, exchange couplings and magnons", "method": {"name": "r²SCAN+rVV10 fit to collinear orders' energies, with a classical Monte Carlo", "program": "The DFT code and UppASD 6.0.2", "known_error": "Our tests had too few crystals with such spins to give its error."}, "notes": ["These values belong to the calculated collinear order, which may well not be the real one, and another order would have others.", "The couplings are from the energies of collinear orders, with the relaxed crystal held. 14 runs were made, in cells of up to 36 atoms. The k-meshes have 24 to 48 points.", "The Curie–Weiss temperature is much rougher than an ordering temperature, and can have the wrong sign where couplings compete.", "With the same couplings, quantum spins S would have mean-field and Curie–Weiss temperatures (S + 1)/S times as large as these classical ones.", "The remaining notes are on the crystal's structure and ground state.", "Few compounds of Pa have been made, so a missing competing phase is likelier than usual.", "A partly filled 5f shell has several states in r²SCAN, and a calculation can end in one that is up to 0.1 eV per atom above the lowest, with another gap and another ranking of the magnetic orders.", "r²SCAN puts the filled 5f levels of protactinium too high and the empty ones too low, so the real gap may be much wider than r²SCAN's.", "With spin–orbit coupling a gap in r²SCAN+rVV10 is usually too narrow, so it needn't be nearer the real one than the gap without.", "r²SCAN+rVV10 can choose the wrong magnetic order, or give one to a crystal that really has none."], "caution": "Some of these results are doubtful; see the notes after them.", "values": {"neel_temperature_K": null}, "structure": {"cell": {"a": 14.848, "b": 4.097, "c": 7.801, "beta": 109.84}, "sites": [["K", "4i", 0.1366, 0, 0.5635], ["Cu", "4i", 0.3173, 0, 0.0092], ["Pa", "2a", 0, 0, 0], ["Se", "4i", 0.2024, 0, 0.1826], ["Se", "4i", 0.4782, 0, 0.2419]], "relaxed_in": "r²SCAN+rVV10", "starting_structure": "a calculated one from the Alexandria database"}, "ground_state": {"method": "r²SCAN+rVV10", "program": "dft", "energy_above_hull_meV_per_atom": 7, "magnetic_order": "antiferromagnetic"}, "notes_on_the_results": {"notes": ["Those differ slightly, which adds to the error of any difference between the runs, and can by itself fail a check.", "The fit is too poor for any of the figures below to be given as a value. Such a misfit comes from couplings of more than two spins, from orbitals that are filled differently in different orders, or from longer couplings than could be fitted.", "They are fitted to E = −Σ J e·e over pairs of unit vectors, so a positive J favours parallel spins. There are 4 couplings, out to 8.2 Å, which take in those of longer bonds. Of the couplings, 2 are too small to tell from none, and taken as none. The fit misses the energies by 0.95 meV per spin, where those energies span 4.7 meV per spin. The spins are Pa 1.0 μB, by the orders' net moments. Spin–orbit coupling is left out, and the functional describes the f moments of Pa badly, so what follows may be far from the truth.", "The chief couplings in meV, each with the first atom's number of such neighbours and how their spins lie: Pa–Pa −1.52 (2 at 4.10 Å, opposed), +0.68 (4 at 7.70 Å, half opposed).", "All of one atom's couplings add up to: Pa +3.04 meV. In such a sum each counts as positive where it favours this order. In the model, parallel spins lie 1.7 meV per spin above this order, with the structure held.", "Cooled in UppASD, the model ends in a spiral or canted state, 0.15 meV per spin below this order. That gain is 9.1% of the cooled state's energy. In that state the Pa–Pa pairs at 7.70 Å that are opposed in this order have a mean cosine of +0.27, and the Pa–Pa pairs at 7.70 Å that are parallel in this order have a mean cosine of +0.17. The gain is under twice what the fit misses its own energies by, so it doesn't show which state is really lower.", "In a classical Monte Carlo (UppASD) the cooled state orders at 2.8 K, against 13 K in mean field. That state isn't the collinear order that was calculated. In one direction its order has next to no stiffness, since its layers or chains are hardly coupled or since couplings cancel, and a lone layer or chain of such spins never quite orders. So the Monte Carlo's figure is only an estimate: the temperature at which the order spreads across the finite sample that was simulated, or across one of its layers. Whether and where the real crystal orders would depend on its anisotropy and on quantum fluctuations, which are left out. The Curie–Weiss temperature is −1.2 K for these classical spins.", "The remaining notes are on the crystal's structure and ground state.", "The ground state's moments on protactinium are the spins alone, without the orbital moments that spin–orbit coupling brings. The real moments on protactinium, and their order, may be quite different, or they may vanish.", "Against the structure on which the magnetic orders were first compared, the lowest one's relaxation strains the crystal by up to 2.3% and shifts atoms by up to 0.04 Å.", "The ground state's band edges weren't searched for again with spin–orbit coupling, so its gap with that may be too wide."]}, "run_times": {"this_property": ["r²SCAN+rVV10 single point, 12 runs (spin-polarised): from 13 s (18 atoms, 48 k-points) to 2.3 min (36 atoms, 24 k-points) on 16 vCPUs, summing to 12 min.", "r²SCAN+rVV10 single point, 2 runs (18 atoms, 48 k-points, spin-polarised): 37 to 46 s each on 16 vCPUs (Intel Xeon).", "UppASD, classical Heisenberg Monte Carlo temperature scan with the model's ground state (2 spins and 6 couplings per cell, supercells of some thousands of spins): 78 s on 16 vCPUs (Intel Xeon).", "Together these used 3.8 vCPU-hours."]}}